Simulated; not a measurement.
{"film": "amorphous In–Ga–Zn oxide (In:Ga:Zn = 1:3:2)", "defect": "an oxygen vacancy", "series": "Oxygen vacancies in amorphous In–Ga–Zn oxide (In:Ga:Zn = 1:3:2), from site to site", "method": "Plane-wave PAW DFT in our DFT code, at the one k-point (¼, ¼, ¼) and at the film's own fixed lattice. r²SCAN found the structures, with the middle of a smooth cutoff at 330 eV in the searches and then at 540 eV. HSE06, DD-PBE0 and HISS are single points at those structures, at 510 eV. DD-PBE0 has 1/ε∞ = 0.294 of exact exchange, by the film's calculated ε∞, and HISS is a double range-separated hybrid. An even number of electrons was relaxed without spin, and then tested for a lower magnetic state in r²SCAN, but in the hybrids only at saddles with a narrow gap. \"HSE06, relaxed\" is no single point, but has each structure converged again in HSE06. At each charge DFT relaxed starting structures about the site, and for a full shell that stayed there a learned potential proposed more. The lowest form at the site was taken, which needn't be the lowest in the cell. Where hops were searched, it then settled, step by step, into any lower minimum that it reaches with its electrons kept, either over less than 0.2 eV or, if that minimum is no hop away, by a way no higher than its lowest hop. Values are for the settled form unless they say otherwise. A vacancy lies at that O site of the perfect film which is left over when all O are matched to those by the least movement, so it can move while trapped electrons stay on some of the same metals. An ionised one often settles at another site, and its main level then includes that move. Annealing, which wasn't done, would let an ionised one find lower sites and the glass close up further about it, and so raise its levels. A formation energy has the Fermi level at the conduction edge, counts O from ½O₂ and H from ½H₂ at rest, and has Kumagai and Oba's correction for a charge's images. A level (q/q′) is the Fermi level at which those charges tie. Levels are counted from the same method's conduction edge in the perfect cell, with its atoms at rest, so a negative one is in the gap and a positive one in the band. That edge is at Γ, from a 2×2×2 mesh. Electrons that spread over more than a quarter of the atoms are the band's, and give no value. Atoms' shares and charges, lengths and harmonic wavenumbers are r²SCAN's. A free energy adds the ideal gas and three modes for each atom that comes or goes, and no other change in the film's vibrations or edges. To see whether the glass itself had relaxed, each full shell's form was undone, with any missing O put back in the best of up to 25 holes. A form one hop away wasn't, and may include such a gain. It's the end of one of the lowest few hops, and others may end lower. In, Ga and Zn count as bonded to O within 2.65, 2.35 and 2.5 Å, and to H within 2.45, 2.2 and 2.25. A bond to O is broken or made if it passes that by 0.15 Å on both sides. Coordinates are in Å from the O, the vacant site, the H or the middle of two H.", "film's_making": "The film is modelled by 8 cubic, periodic and stoichiometric cells of 168 atoms, with no surface and no hydrogen of their own. A learned potential cooled each from a melt, at 10 K/ps from 1,900 to 700 K, at no pressure. r²SCAN relaxed the cells to zero pressure, though a cube keeps a shear stress of about 1 GPa, and aged them: it put a vacancy (neutral, and +2) or a proton at each O, or a hydride beside each metal atom, relaxed, undid that and relaxed again, and kept any form that was over 0.04 eV lower with no O–O or metal–metal bond. A wider search can still find lower ones. A sputtered or ALD film isn't made so, and its structure may differ.", "known_errors": "At 34 sites r²SCAN's search was repeated with twice the effort and another seed. Of their 60 forms, 49 kept their energy within 0.05 eV. Seven came out lower, by up to 0.4 eV (about 30% of r²SCAN's gap), and four higher, by up to 0.75. Forms in five compositions were relaxed again in cells eight times as large, in r²SCAN at the lower cutoff and with no new search. Some bare vacancies then gave their electrons to the band, and fell by 0.4 to 1.5 eV (30% of r²SCAN's gap or more), so the small cell can hold forms that a film wouldn't. They were all three neutral ones whose filled level lay within 0.3 eV of the conduction edge, three of 13 from there to 0.7, and seven of nine at +1 within 0.6, but none of 13 deeper forms. With electrons kept at the defect, 39 levels moved by 0.05 eV (root mean square; 4% of that gap), and 81 formation energies by 0.06, but 20 others, in which more than five atoms move over 0.5 Å, by 0.18 (15%). At the same structures, 16 r²SCAN levels differed in VASP by 0.04 eV, and 40 formation energies by 0.07 (root mean squares; 3 and 5% of the gap). From each method's conduction edge, 29 levels lay on average 0.57 eV higher in r²SCAN than in the RPA with G₀W₀'s edge, and 0.40 higher in HSE06 (19 and 14% of G₀W₀'s gap). DD-PBE0's and HISS's differed from the RPA's by 2 and 5% of it (root mean squares), though their gaps are 17% wider. Where the ionised vacancy barely stays at its site, how far it settles depends on the search. ", "lab_check": "We found no measured thermodynamic level or formation energy of this defect in an amorphous film, so those and their trends with composition are unchecked. In crystalline ZnO, each method makes the vacancy deep, with no stable +1 charge, as is observed. Its filled level's depth there was 32% (1.0 eV) less than its absorption peak's energy in HSE06, which misses our bar of 0.8 eV, and 9 to 11% less in DD-PBE0 and HISS. With no bar set, 53 neutral vacancies' filled levels in amorphous InGaZnO₄ were compared with the mean optical depths of states in two sorts of transistor, which were put down to vacancies only by comparison with DFT. On average HSE06's were 17 and 31% too shallow, DD-PBE0's 36 and 13% too deep, and HISS's within 15%. HSE06's gap of amorphous InGaZnO₄ is 21% under measured ones, and DD-PBE0's and HISS's are 8 to 9% over.", "cell": {"atoms": "In12 Ga36 Zn24 O96", "side_Å": 12.77, "film's_density_g/cm³": 5.48}, "site": "cell 6, site 142 (Ga2Zn), an O that was chosen at random, apart from its cell's others", "that_O_in_the_perfect_film": {"its_metals_(and_how_many_O_each_has)": "Ga at 1.83 Å (4 O), Ga at 1.84 Å (4 O), Zn at 1.95 Å (4 O)", "Bader_charge_e": -1.31, "electron's_potential_energy_over_the_mean_at_O_eV": -0.84, "atoms_within_3.5_Å_xyz": "O 0.00 0.00 0.00; Ga 1.38 -0.63 1.02; Ga 0.19 0.20 -1.82; Zn -1.69 -0.18 0.95; O -0.52 -1.19 -2.72; O -1.62 -2.05 1.55; O -0.39 1.81 -2.43; O 3.03 -0.14 0.39; O -1.31 1.27 2.46; O 1.90 0.08 -2.54; O 1.56 -2.53 1.14; O 1.32 -0.45 2.87; O 1.61 2.29 2.06; Ga -0.15 2.75 2.14"}, "cell's_gap_eV": {"r²SCAN": 1.71, "HSE06": 2.84, "DD-PBE0": 3.98, "HISS": 3.83, "HSE06, relaxed": 2.96}, "calculated_static_permittivity_in_the_correction": 11.3, "charges": [{"charge": "+2", "starting_structures": "27, of which 7 went to another place or bonding", "has_settled_at_another_O_site": {"its_metals_(and_how_many_O_each_has)": "Ga at 1.88 Å (4 O), Zn at 1.92 Å (4 O), Zn at 2.17 Å (5 O), Zn at 2.23 Å (5 O)", "Bader_charge_e": -1.29, "electron's_potential_energy_over_the_mean_at_O_eV": 0.43}, "from_the_chosen_site_Å": 3.73, "film's_change": {"furthest_move": "O by 3.07 Å", "move_over_0.5_Å": "5 O, 2 Zn, 1 Ga and 1 In", "bonds_broken": "1 In–O, 2 Ga–O and 4 Zn–O", "bonds_made": "4 Ga–O and 2 Zn–O"}, "atoms_within_3.5_Å_xyz": "Ga -0.13 1.38 1.13; Zn 2.08 -0.50 0.07; O -1.26 1.69 -0.41; O 1.72 1.20 0.71; O -0.83 0.10 2.22; Zn -1.62 -1.44 1.26; Zn -1.89 -0.82 -1.57; O -1.29 -2.44 -0.49; O 1.81 -2.31 0.35; O -0.93 0.20 -2.84; O -2.98 -0.30 0.07; Ga -0.76 1.97 -2.38; Ga 0.51 -3.05 -0.79; O 0.52 -2.27 -2.48; O -0.28 -2.71 2.05; Ga -3.10 1.58 0.03", "formation_energy_eV": {"r²SCAN": 3.63, "HSE06": 3.94, "DD-PBE0": 4.95, "HISS": 4.97, "HSE06, relaxed": 4.02}, "of_which_the_images'_correction_in_r²SCAN_eV": 0.43, "a_lower_form_one_hop_away": {"hop": "the vacancy moves", "barrier_in_r²SCAN_eV": 0.35, "formation_energy_eV": {"r²SCAN": 2.44, "HSE06": 2.73, "DD-PBE0": 3.74, "HISS": 3.71}}, "formation_energy_at_the_chosen_site,_before_it_settles_eV": {"r²SCAN": 5.13, "HSE06": 5.49, "DD-PBE0": 6.54, "HISS": 6.76, "HSE06, relaxed": 5.6}}, {"charge": "+1", "starting_structures": "5, of which 2 trapped their charge elsewhere in the film and 1 gave electrons to the conduction band", "trapped_electrons": {"of_the_highest_filled_level": "Ga with 3 O has 32% (and gains 0.51 e), Ga with 4 O has 11% (and gains 0.15 e)", "closest_of_those_metals": "Ga–Ga at 3.05 Å, against 3.19 in the perfect film"}, "film's_change": {"furthest_move": "O by 1.42 Å", "move_over_0.5_Å": "3 O, 1 Ga, 2 Zn and 1 In", "bonds_broken": "1 In–O, 1 Ga–O and 2 Zn–O", "bonds_made": "2 Ga–O and 2 Zn–O"}, "trapped_electrons'_Kohn–Sham_level_eV": {"r²SCAN": -1.02, "HSE06": -1.64, "DD-PBE0": -2.66, "HISS": -2.27, "HSE06, relaxed": -1.64}, "formation_energy_eV": {"r²SCAN": 5.51, "HSE06": 5.72, "DD-PBE0": 6.31, "HISS": 6.67, "HSE06, relaxed": 5.78}, "of_which_the_images'_correction_in_r²SCAN_eV": 0.07}, {"charge": "0", "starting_structures": "28, of which 2 gave electrons to the conduction band", "trapped_electrons": {"in_a_bond_whose_level_is_mixed_with_r²SCAN's_highest_valence_state,_or_lies_under_it": "Ga with 3 O (and gains 0.63 e), Ga with 3 O (and gains 0.56 e)", "closest_of_those_metals": "Ga–Ga at 2.66 Å, against 3.19 in the perfect film"}, "film's_change": {"furthest_move": "Ga by 0.33 Å", "bonds_broken": "1 In–O"}, "atoms_within_3.5_Å_xyz": "Ga 0.26 0.13 -1.51; Ga 1.22 -0.58 0.86; Zn -1.61 -0.18 0.97; O -0.34 1.71 -2.27; O -0.39 -1.25 -2.55; O -1.61 -2.03 1.50; O 2.97 -0.11 0.40; O -1.31 1.28 2.38; O 1.26 -0.41 2.75; O 1.93 0.06 -2.41; O 1.52 -2.48 1.09; O 1.59 2.34 2.05", "trapped_electrons'_Kohn–Sham_level_eV": {"HSE06": -2.83, "DD-PBE0": -3.9, "HISS": -3.62, "HSE06, relaxed": -2.83}, "formation_energy_eV": {"r²SCAN": 4.25, "HSE06": 4.11, "DD-PBE0": 4.2, "HISS": 4.54, "HSE06, relaxed": 4.11}, "a_lower_form_one_hop_away": {"hop": "the vacancy moves", "barrier_in_r²SCAN_eV": 0.94, "formation_energy_eV": {"r²SCAN": 3.24, "HSE06": 3.09, "DD-PBE0": 3.18, "HISS": 3.48, "HSE06, relaxed": 3.09}}}], "level_(+2/0)_from_the_conduction_edge_eV": {"r²SCAN": 0.31, "HSE06": 0.08, "DD-PBE0": -0.37, "HISS": -0.22, "HSE06, relaxed": 0.05}, "that_level_with_the_lower_forms_one_hop_away_eV": {"r²SCAN": 0.4, "HSE06": 0.18, "DD-PBE0": -0.28, "HISS": -0.11}, "stable_charge_at_the_conduction_edge,_before_any_hop": {"r²SCAN": "+2", "HSE06": "+2", "DD-PBE0": "0", "HISS": "0", "HSE06, relaxed": "+2"}, "those_methods_agree_on_it": false, "levels_with_every_charge_at_the_chosen_site_eV": {"(+2/0)": {"r²SCAN": -0.44, "HSE06": -0.69, "DD-PBE0": -1.17, "HISS": -1.11, "HSE06, relaxed": -0.74}, "(+2/+1)": {"r²SCAN": 0.38, "HSE06": 0.23, "DD-PBE0": -0.23, "HISS": -0.1, "HSE06, relaxed": 0.18}, "(+1/0)": {"r²SCAN": -1.26, "HSE06": -1.61, "DD-PBE0": -2.11, "HISS": -2.13, "HSE06, relaxed": -1.67}}, "correlation_energy_U_there,_the_second_electron's_level_less_the_first's_eV": {"r²SCAN": -1.64, "HSE06": -1.84, "DD-PBE0": -1.87, "HISS": -2.03, "HSE06, relaxed": -1.85}, "note_on_the_runs": "A run of rough relaxations has up to four, with the time of all and the steps of the longest.", "run_times": ["rough r²SCAN relaxations of a search, in our DFT code, 25 runs (167 to 168 atoms): 54 to 793 s each on 8 vCPUs (AMD EPYC).", "relaxations with a learned potential, and not DFT, 2 runs (167 atoms): 5 s each on one shared H100.", "r²SCAN relaxation and single point, in our DFT code, 5 runs (167 to 168 atoms): 156 to 1,579 s each on 8 vCPUs (AMD EPYC, Intel Xeon).", "single points in HSE06, DD-PBE0, HISS, with the search for lower states, in our DFT code, 3 runs (167 atoms): 42 to 135 s each on one H100.", "HSE06 relaxation and single point, in our DFT code, 3 runs (167 atoms): 23 to 50 s each on one H100.", "rough r²SCAN relaxations of a search, in our DFT code, 11 runs (167 to 168 atoms): 163 to 1,599 s each on 4 vCPUs (AMD EPYC, Intel Xeon).", "single points in HSE06, DD-PBE0, HISS, with the search for lower states, in our DFT code, 2 runs (167 to 168 atoms): 37 to 40 s each on one H200.", "HSE06 relaxation and single point, in our DFT code, 2 runs (167 to 168 atoms): 20 to 32 s each on one H200.", "the molecule O₂ in each method, in our DFT code (2 atoms): 68 s on one H200.", "r²SCAN force constants by finite differences, in our DFT code (168 atoms): 229 s on 8 vCPUs (AMD EPYC).", "single points in r²SCAN, HSE06, DD-PBE0, HISS, with the search for lower states, in our DFT code (168 atoms): 119 s on one H200.", "single points in HSE06, with the search for lower states, in our DFT code (168 atoms): 43 s on one H200."]}